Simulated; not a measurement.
{"material": "amorphous Si₇₀Zn₃₀ oxide", "nominal_atomic_percent": {"O": 62.96, "Si": 25.93, "Zn": 11.11}, "how_its_cells_were_made": "The learned potential PET-MAD-S 1.6 cooled 6 melts of about 100 atoms (starting temperature 3900 to 4500 K) at 85 to 99 K/ps, with its pressure corrected to DFT's, to 45% of their starting temperature, and then to 300 K in a few ps. VASP, in r²SCAN+rVV10 without spin, then relaxed each glass's atoms and volume at 0 K. Springs kept the hot anions from pairing. So fast a quench leaves more disorder than a real glass has, and the composition may really crystallise or unmix.", "cell": "Number 5 of 6. One cell's values scatter about the glass's.", "atoms_in_the_cell": {"O": 63, "Si": 26, "Zn": 11}, "structure": {"method": "A learned potential's quench, last relaxed in r²SCAN+rVV10 by our DFT code.", "cubic_cell_side_angstrom": 11.148, "positions_angstrom": {"O": [[3.09, 3.68, 3.26], [3.25, 9.62, 2.27], [2.26, 4.11, 7.76], [7.42, 1.36, 1.83], [11.05, 0.9, 7.27], [2.53, 2.07, 9.41], [10.86, 2.38, 5.07], [10.12, 3.38, 7.39], [4.76, 5.53, 6.22], [8.77, 0.17, 3.82], [11.07, 6.75, 2.87], [4.75, 1.28, 10.61], [7.35, 5.66, 7.06], [2.02, 10.04, 6.95], [3.05, 2.69, 0.81], [9.17, 10.01, 6.05], [6.0, 1.22, 8.21], [0.1, 3.86, 10.21], [9.75, 2.27, 2.64], [6.76, 11.05, 5.53], [9.83, 8.69, 1.99], [0.78, 10.4, 2.2], [8.7, 1.48, 6.17], [4.34, 7.35, 3.2], [4.66, 3.46, 8.48], [11.15, 9.67, 10.97], [0.06, 7.87, 9.07], [1.19, 7.51, 0.48], [3.89, 6.01, 9.65], [10.43, 5.86, 0.53], [2.96, 7.51, 7.16], [9.26, 7.68, 7.23], [6.73, 5.29, 4.54], [7.03, 8.49, 5.84], [4.18, 10.62, 8.96], [9.7, 5.74, 9.06], [2.45, 8.64, 9.89], [8.68, 4.15, 10.89], [7.26, 3.41, 8.87], [2.77, 1.02, 2.81], [7.34, 8.58, 2.67], [5.67, 7.86, 9.14], [9.19, 4.29, 4.25], [0.46, 3.95, 3.18], [9.59, 0.04, 1.29], [6.31, 3.35, 6.43], [6.58, 5.56, 10.19], [2.04, 5.75, 4.42], [8.37, 6.26, 2.64], [5.15, 9.64, 4.11], [6.3, 3.21, 0.23], [7.25, 3.89, 2.48], [2.71, 8.64, 4.72], [9.22, 7.86, 4.52], [2.45, 0.22, 0.33], [0.56, 8.26, 6.01], [1.85, 5.46, 1.7], [3.34, 1.83, 6.84], [8.69, 8.06, 9.85], [6.68, 10.69, 10.13], [5.11, 2.3, 2.45], [4.76, 9.63, 6.66], [4.99, 7.12, 0.48]], "Si": [[6.04, 2.79, 7.93], [3.5, 2.41, 2.34], [2.15, 8.58, 6.28], [8.75, 7.85, 2.91], [3.17, 1.54, 10.81], [10.34, 3.21, 3.8], [6.3, 4.98, 6.09], [10.07, 4.86, 10.48], [8.86, 0.95, 2.39], [5.9, 9.67, 5.56], [7.91, 4.95, 3.48], [10.21, 2.0, 6.51], [3.84, 8.86, 3.58], [2.3, 10.9, 1.89], [9.65, 7.4, 8.81], [5.35, 6.59, 10.1], [5.45, 0.3, 9.5], [6.5, 2.67, 1.75], [3.2, 2.8, 8.07], [0.91, 8.52, 10.29], [7.17, 4.08, 10.37], [0.5, 6.36, 1.45], [10.61, 9.95, 1.33], [8.64, 8.42, 5.93], [8.33, 0.15, 5.37], [1.86, 4.72, 3.18]], "Zn": [[3.89, 6.21, 4.71], [5.93, 7.64, 2.02], [0.11, 10.29, 6.71], [3.09, 7.17, 0.01], [0.59, 3.6, 8.47], [4.0, 8.74, 8.5], [8.7, 4.57, 7.65], [0.52, 7.16, 4.53], [3.44, 5.71, 7.77], [3.62, 0.03, 7.13], [7.14, 9.0, 9.7]]}}, "density": {"method": "The volume that VASP's r²SCAN+rVV10 gave after the learned potential's quench.", "known_error": "It was 4% from the measured density (root mean square) in 45 oxide glasses and dense films.", "g_per_cm3": 2.95}, "thermal_conductivity": {"method": "Calculated by the harmonic theory of Allen and Feldman, in r²SCAN+rVV10 without spin, by our plane-wave PAW DFT code. That relaxed the cell's atoms again at its volume, to 0.003 eV/Å, and found its force constants by perturbation theory, at 500 eV and Γ. They were interpolated to 4×4×4 wavevectors, with the long-ranged forces of the Born charges. A mode's diffusivity sums its couplings to the others by the heat flux, and we gave that sum's delta function a Gaussian's standard deviation of 1.4 meV, which is four spacings of the lower half of the modes. The modes have Bose–Einstein statistics, and the structure is frozen at every temperature. Anharmonicity, the long free paths of sound waves, any electrons' heat and a film's interfaces are left out.", "known_error": "It usually reads low, and it failed its check on films. For about 55 bulk oxide glasses at room temperature, it gave a median 0.8 of the measured value, and 0.65 to 1.1 for eight in ten. About a quarter of those were measured as diffusivities, which we multiplied by our own heat capacities. For 19 oxide and nitride films the median was 0.8 too, but that range was 0.5 to 1.6, and it predicted the changes between one laboratory's films no better than assuming none. In–Zn and In–Ga–Zn oxides read 0.45 to 0.75, and no oxide of Hf or Zr could be checked. Other temperatures are nearly unchecked, and the cold values can be much lower still, as Si₃N₄'s was at 100 K.", "at_300_k_w_per_m_k": 0.748, "along_x_y_and_z_at_300_k_w_per_m_k": [0.84, 0.757, 0.646], "by_temperature_w_per_m_k": {"100 K": 0.401, "150 K": 0.536, "200 K": 0.629, "250 K": 0.697, "300 K": 0.748, "400 K": 0.819, "500 K": 0.863, "600 K": 0.892}}, "dielectric_response": {"method": "Perturbation theory in r²SCAN+rVV10 by our DFT code, on a shifted 2×2×2 mesh, with the ions' part from the harmonic modes at Γ. One soft mode can dominate that part in a cell.", "known_error": "These weren't themselves checked against measurements. In 356 oxide cells both constants were a median 2% above those of a method in VASP, whose static constant erred by about 25% against measured oxides. That one was 1.6 to 1.8 times too high for five of nine films with much La or Zr, and only 0.4 to 0.6 of the four highest measured constants, those of Nb₂O₅, SrTa₂O₆, LaLuO₃ and a bismuth borate.", "electronic_dielectric_constant": 2.47, "static_dielectric_constant": 5.58, "mean_born_charges_e": {"O": -1.67, "Si": 3.2, "Zn": 1.98}}, "run_times": ["r²SCAN+rVV10 relaxation, perturbation theory with a field and Allen–Feldman sums in our DFT code (100 atoms): 468 s on 16 vCPUs (AMD EPYC)."]}